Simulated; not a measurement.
{"formula": "Sc2NiAl", "space_group": "Pmm2", "property": "relaxed structure and formation energy", "method": {"name": "r²SCAN", "program": "dft", "known_error": "On alloys and other crystals with few anions or none in our tests, it missed measured formation enthalpies by 0.05 eV per atom and volumes by 1.5% on average. Its competing phases and elements may have used any of our builds. Put on one zero, their energies agreed within 0.13 meV per atom in nine of ten, but about one magnetic run in fifty ended in another state."}, "notes": ["A learned potential took the relaxation's first steps, and DFT finished it. No distortion of lower symmetry was looked for, except any that an order of spins or orbitals brings, so the crystal may be unstable against one.", "The hull is built from a list of measured and predicted phases of these elements, in the same method. Most of those were relaxed by a learned potential and then loosely by DFT, which in a few left the potential's cell as it was.", "In our tests the cohesive energies of 22 transition metals missed by 0.4 eV per atom on average, and a compound carries its elements' errors in proportion.", "The states at the Fermi level are averaged over about 0.1 eV.", "A label such as Sc1 counts that element's sites, in the structure's order.", "The formation energy is relative to hcp Sc (ferromagnetic in r²SCAN, unlike the real metal; the moments lower that metal by about 40 meV per Sc atom), ferromagnetic fcc Ni and fcc Al."], "values": {"formation_energy_eV_per_atom": -0.428, "energy_above_hull_meV_per_atom": 90, "cohesive_energy_eV_per_atom": 4.5, "band_gap_eV": 0.0, "states_at_fermi_level_per_eV_per_atom": 0.43, "unenhanced_sommerfeld_coefficient_mJ_per_K2_per_mol_of_atoms": 1.01, "density_g_per_cm3": 4.11, "volume_Å3_per_atom": 17.72, "magnetic_order": "none", "dimensions_of_bonding": 3, "is_polar": true, "nearest_neighbours_Å": {"Sc–Ni": 2.63, "Sc–Al": 2.79}, "neighbours": {"Sc1": "4 Ni (2 at 2.63 and 2 at 3.19 Å), 4 Al at 2.82 Å and 6 Sc (2 at 3.12, 2 at 3.26 and 2 at 3.49 Å)", "Sc2": "4 Al (2 at 2.79 and 2 at 3.01 Å), 4 Ni at 2.85 Å and 6 Sc (2 at 3.12, 2 at 3.26 and 2 at 3.49 Å)", "Ni": "8 Sc (2 at 2.63, 4 at 2.85 and 2 at 3.19 Å), 2 Al at 2.82 Å and 2 Ni at 3.26 Å [distorted anticuboctahedron]", "Al": "8 Sc (2 at 2.79, 4 at 2.82 and 2 at 3.01 Å), 2 Ni at 2.82 Å and 2 Al at 3.26 Å [distorted anticuboctahedron]"}, "lowest_mixture_of_other_formulas": [{"formula": "Sc2Ni2Al", "space_group": "Immm", "share_of_atoms": 0.357, "formation_energy_eV_per_atom": -0.59, "structure_is_by_analogy": true}, {"formula": "Sc11Ni4Al9", "space_group": "Cmmm", "share_of_atoms": 0.343, "formation_energy_eV_per_atom": -0.569, "structure_is_from": "Alexandria"}, {"formula": "Sc4NiAl", "space_group": "F-43m", "share_of_atoms": 0.3, "formation_energy_eV_per_atom": -0.375, "structure_is_from": "Alexandria"}], "energy_above_that_mixture_meV_per_atom": 90}, "structure": {"cell": {"a": 3.259, "b": 4.531, "c": 4.801}, "sites": [["Sc", "1a", 0, 0, 0], ["Sc", "1b", 0, 0.5, 0.4476], ["Ni", "1c", 0.5, 0, 0.5704], ["Al", "1d", 0.5, 0.5, 0.9204]], "relaxed_in": "r²SCAN", "before_relaxation": {"source": "a calculated one from the Alexandria database", "space_group": "Pmm2", "cell": {"a": 3.289, "b": 4.577, "c": 4.761}, "sites": [["Sc", "1a", 0, 0, 0], ["Sc", "1b", 0, 0.5, 0.455], ["Ni", "1c", 0.5, 0, 0.5584], ["Al", "1d", 0.5, 0.5, 0.9335]]}}, "notes_on_the_results": {"notes": ["Another structure of this formula, one from Alexandria in space group P4/mmm, lies 46 meV per atom below the crystal. That structure has a formation energy of −0.474 eV per atom and 17.5 Å³ per atom, and is listed with 4 atoms in its primitive cell. On its own mesh of k-points, that structure's gap is zero in r²SCAN.", "No lower state came from starting with parallel or opposed spins."]}, "run_times": {"relaxation_and_ground_state": ["The learned potential PET-OMat, first guess at the structure, which DFT may not use (4 atoms): 8 s on 4 vCPUs (Intel Xeon).", "r²SCAN single point, 11 runs: from 5 s (4 atoms, 432 k-points, light settings) to 45 s (8 atoms, 216 k-points, spin-polarised, light settings) on 4 vCPUs, summing to 3.6 min.", "r²SCAN relaxation (4 atoms, 540 k-points, 6 steps): 13 s on 4 vCPUs (AMD EPYC).", "r²SCAN relaxation (4 atoms, 2,970 k-points, 6 steps): 12 s on 16 vCPUs (AMD EPYC).", "r²SCAN single point with band energies (4 atoms, 576 k-points, bands at 492 k-points): 10 s on 4 vCPUs (AMD EPYC).", "Together these used 20 vCPU-minutes."]}}